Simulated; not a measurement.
{"fragment": "SiH2Cl", "formula": "SiH2Cl", "covered_by": "(Cp)*, 3 in the cell, or 1.9 a nm²", "abbreviations": {"Cp": "cyclopentadienyl, C5H5"}, "face": "CoSi(100)", "about": "Part of a network of reactions for the thermal atomic layer deposition of CoSi on itself. The slab was cut from the crystal at rev-vdW-DF2's lattice (a = 4.419 Å), and is 7.5 Å thick, with its lowest 50% of atoms held and Co and Si outermost. In rev-vdW-DF2 it had the lowest surface energy, by only 1 to 3%, of 29 endings of 6 low-index faces that aren't polar, each in its smallest cell, at chemical potentials midway between those of the film's equilibria with its two neighbouring solids. In rev-vdW-DF2's tests of this slab with Cl, CO and an adatom, a finer k-mesh than the energies' moved an energy of adsorption by up to 0.008 eV (0.5%), a wider cell (where the site was the same) by 0.005 eV (0.3%), and more held layers by 0.01 eV (0.7%), where the percentages are of those energies' mean size. The clean slab has no moment in rev-vdW-DF2, but r²SCAN+rVV10 has a magnetic state that is 20 meV an atom lower, which isn't used.", "method": "Plane-wave PAW DFT in our DFT code. rev-vdW-DF2 made the structures and vibrations, from starts that learned potentials proposed, and r²SCAN+rVV10, optB88-vdW and RPBE are single points on those structures. optB88-vdW is close kin to rev-vdW-DF2, so their agreement shows little. RPBE has no dispersion, so it binds large fragments too weakly, to the slab and to each other. A star marks what is adsorbed. Energies are electronic, with no zero-point energy unless they say so. PET-MAD ran with D3 dispersion. The slab is Co64Si64, with its lowest 64 atoms held, in a cell of 1.56 nm² by 22.5 Å, with a dipole correction. Its k-mesh is 2×2 shifted for structures and 2×2 shifted for energies, which are extrapolated from a Gaussian smearing of 0.2 eV. Each energy had a search for lower electronic states. rev-vdW-DF2's also tested for a magnet, and the other methods have spin only where it found one. In a bond or a structure the slab's atoms are marked (s) and the layer's (l), and z is from the slab's highest atom under the layer alone. Atoms count as bonded within 1.22 times the sum of their covalent radii plus 0.1 Å, and hollows of different stacking aren't told apart. Wavenumbers are with the slab held still, so by the reduced mass the stretch of a bond to one of its atoms is too low, by up to about half where that atom is much the lighter. The layer is held still too, so the stretch of a heavy atom's bond to one of its light atoms can be several times too low. The layer's copies are spectators, and whatever the equation names is added to them. Every structure has that same count, which stay whole on the slab but are arranged anew, and its energy is taken against the layer alone, as its own search arranged it, which needn't be the lowest way. What is added can squeeze the spectators into the rest of a small cell, which can cost more than on a wide face at this coverage. Only a metal atom that is added, bare or in a complex, may bond to spectators, and not if one of its ligands is their like. Any other bond to one counts as another species, and so as another step. Whether such a layer would form, or last at a process's temperature, isn't tested here.", "the_layer_alone_in_rev-vdW-DF2": {"copies_by_their_bonds": {"C to 1 Co (×2); C to 1 Si": 3}}, "known_errors": ["Against 9 binding energies of H, O and small molecules on Ru, Rh and Ir, derived from measurements, the mean absolute error was 0.33 eV (29% of the mean size) in rev-vdW-DF2, 0.49 (43%) in r²SCAN+rVV10, 0.33 (29%) in optB88-vdW and 0.29 (25%) in RPBE. In rev-vdW-DF2, all of them were too strong. RPBE's error is mostly that of NH₃ and two alkanes, which it binds too weakly or not at all. In rev-vdW-DF2, 7 differences between them of over 0.2 eV (0.61 on average) were 25% off, and 100% had the right sign. So rev-vdW-DF2 missed our pass mark (0.2 eV and 25%, with differences under 50% off and 85% right in sign). Trends between faces are barely tested. No measured case had a halogen, a precursor or a large ligand, or was on Mo or a compound.", "That check is of clean faces. Among spectators only two values were checked, water's binding among O on Ru and CO's barrier to burning among O on Rh (with 0.44 of a layer, against the measured 0.5), and the mean absolute error was 0.18 eV (20% of the mean size) in rev-vdW-DF2, 0.33 (37%) in r²SCAN+rVV10, 0.18 (21%) in optB88-vdW and 0.27 (30%) in RPBE. These are too few for a pass.", "A lower arrangement may exist. A fragment that is no step's reactant has seldom had such a start.", "Of 161 random states and tops on covered faces, a search twice as long from another seed found one lower by over 0.1 eV for 29 (18%), by 1.12 eV at most, and only a higher one for 25. It found one for 1 of the 2 that had none.", "In 14 random cases with no spin in the narrower cells, VASP's r²SCAN+rVV10 gave the saddles' heights over their two ends within 0.008 eV of this program's on average (1.0% of their mean size), and 0.04 eV at worst."], "search": "The learned potential PET-MAD relaxed 72 starts, and then 32 changes to the lowest. Some were set aside, as it bonded to a spectator (7 starts); it broke up (4 starts). Another learned potential relaxed the lowest again. DFT relaxed 4 of the proposed structures.", "reaction": "SiH4(g) + HCl(g) → SiH2Cl* + 1.5 H2(g)", "its_energy_eV": {"covered": {"rev-vdW-DF2": -2.3, "r²SCAN+rVV10": -2.54, "optB88-vdW": -2.19, "RPBE": -1.43, "range": "1.11 eV, 52% of their mean size (0.35 eV without RPBE)", "signs": "agree"}, "clean": {"rev-vdW-DF2": -2.28, "r²SCAN+rVV10": -2.54, "optB88-vdW": -2.12, "RPBE": -1.39}}, "rise_from_the_clean_face_eV": {"rev-vdW-DF2": -0.02, "r²SCAN+rVV10": 0.0, "optB88-vdW": -0.07, "RPBE": -0.04, "range": "0.07 eV, of values near zero (0.07 eV without RPBE)", "signs": "too near zero to tell"}, "in_rev-vdW-DF2": {"bonded": "Si to 2 Co and 2 Si; H to 1 Co", "bonded_on_the_clean_face": "Si to 2 Co and 2 Si; H to 1 Co; Cl to 1 Co", "bonds_to_the_slab_Å": {"Si1–Co(s)": [2.25, 2.3], "Si1–Si(s)": [2.7, 2.8], "H3–Co(s)": [1.58]}, "own_bonds_Å": {"Si1–H2": 1.5, "Si1–H3": 1.77, "Si1–Cl4": 2.15}, "bader_charge_e": -0.07, "bader_charges_e": {"Si1": 1.7, "H2": -0.63, "H3": -0.4, "Cl4": -0.74}, "work_function_eV": {"the_layer_alone": 4.33, "with_it": 4.46}, "wavenumbers_cm-1": "58 62 146 216 302 433 476 610 770 867 1662 2080", "to_the_nearest_spectators_Å": ["Cl4–H(l) 2.99", "Cl4–H(l) 3.69", "Cl4–H(l) 5.10"], "structure_Å": "Si1 0.00 0.00 1.32; H2 1.11 0.48 2.20; H3 0.28 -1.73 1.53; Cl4 -1.65 0.31 2.66; Co(s) -0.37 0.71 -0.84; Si(s) 1.80 -0.23 -0.82; Si(s) -2.02 -0.89 -0.24; Co(s) 0.20 -1.77 -0.05; H(l) -0.89 3.14 2.06; H(l) -5.31 0.80 2.73; H(l) -4.78 4.33 2.32"}, "notes": ["Some of the clean face's values are from a cell of another width."], "run_times": ["a search for a fragment's layers with the learned potential PET-MAD (228 atoms): 5,561 s on 16 vCPUs (AMD EPYC).", "anneals by molecular dynamics, and relaxations with a learned potential, and not DFT (158 atoms): 165 s on one shared H100.", "relaxations with a learned potential, and not DFT, 2 runs (158 to 162 atoms): 2 s each on one shared H100.", "rev-vdW-DF2 relaxation of a slab in our DFT code, 8 runs (158 to 162 atoms): 197 to 809 s each on 16 vCPUs (AMD EPYC, Intel Xeon).", "rev-vdW-DF2 single point on a slab in our DFT code, with a search for lower electronic states, 5 runs (158 to 162 atoms): 40 to 3,862 s each on 16 vCPUs (AMD EPYC, Intel Xeon).", "a search for a fragment's poses with the learned potential PET-MAD (132 atoms): 242 s on 16 vCPUs (AMD EPYC).", "a search for a fragment's poses among spectators with the learned potential PET-MAD (162 atoms): 1,047 s on 16 vCPUs (Intel Xeon).", "r²SCAN+rVV10 single point on a slab in our DFT code, with a search for lower electronic states, 2 runs (158 to 162 atoms): 221 to 244 s each on 16 vCPUs (AMD EPYC).", "optB88-vdW single point on a slab in our DFT code, with a search for lower electronic states, 2 runs (158 to 162 atoms): 48 to 74 s each on 16 vCPUs (AMD EPYC).", "RPBE single point on a slab in our DFT code, with a search for lower electronic states, 2 runs (158 to 162 atoms): 31 to 40 s each on 16 vCPUs (AMD EPYC).", "rev-vdW-DF2 force constants of an adsorbate by finite differences in our DFT code (162 atoms): 1,120 s on 16 vCPUs (Intel Xeon)."]}